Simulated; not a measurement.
{"formula": "BiC3N3H6S6", "space_group": "P-1", "property": "electric field gradients and quadrupole couplings", "method": {"name": "r²SCAN+rVV10", "program": "dft", "known_error": "In our tests on 74 crystals, 83 quadrupole couplings of various elements lay typically 10% from the measured ones, and within 25% four times in five, though small ones can be far off."}, "notes": ["The gradients are for atoms at rest. Vzz is the tensor's principal value of largest size. A coupling is the size of eQVzz/h, for the isotope's tabulated quadrupole moment Q (Stone, IAEA, INDC(NDS)-0833, 2021, and for Bi arXiv:2503.19488). A site's number counts its element's sites in the structure's order. The gradients are calculated with harder PAW data than usual, which can change the gradients at elements other than Bi by about a tenth.", "Spin–orbit coupling is left out, which can move the gradients at and beside Bi. In our tests it moved some heavy elements' by next to nothing, and Bi's in Bi₂Se₃ by over half.", "Our tests had no ²H, and no ¹⁴N in a molecule. Where water or a CH₃, NH₃ or NH₄ group turns, a measured coupling is an average, and can be far smaller.", "The remaining notes are on the crystal's structure and ground state.", "Without spin–orbit coupling, the gap in r²SCAN+rVV10 of a compound of Pb, Bi or Po can be far wider than the real one, as it is in PbTe and Bi₂Te₃.", "With spin–orbit coupling a gap in r²SCAN+rVV10 is usually too narrow, so it needn't be nearer the real one than the gap without."], "caution": "Some of these results are doubtful; see the notes after them.", "values": {"sites": {"Bi": {"Vzz_1e21_V_per_m2": 4.13, "asymmetry": 0.81, "Vzz_axis": "at 70° to its shortest bond (to S)", "isotope": "209Bi", "quadrupole_coupling_size_MHz": 42.1, "highest_NQR_line_MHz": 6.64}, "C1": {"Vzz_1e21_V_per_m2": 3.63, "asymmetry": 0.14}, "C2": {"Vzz_1e21_V_per_m2": 3.72, "asymmetry": 0.13}, "C3": {"Vzz_1e21_V_per_m2": 3.81, "asymmetry": 0.03}, "N1": {"Vzz_1e21_V_per_m2": -6.01, "asymmetry": 0.36, "isotope": "14N", "quadrupole_coupling_size_MHz": 2.97, "highest_NQR_line_MHz": 2.49}, "N2": {"Vzz_1e21_V_per_m2": -5.95, "asymmetry": 0.31, "isotope": "14N", "quadrupole_coupling_size_MHz": 2.94, "highest_NQR_line_MHz": 2.43}, "N3": {"Vzz_1e21_V_per_m2": -6.97, "asymmetry": 0.24, "isotope": "14N", "quadrupole_coupling_size_MHz": 3.44, "highest_NQR_line_MHz": 2.79}, "H1": {"Vzz_1e21_V_per_m2": 3.35, "asymmetry": 0.17, "isotope": "2H", "quadrupole_coupling_size_MHz": 0.232, "highest_NQR_line_MHz": 0.183}, "H2": {"Vzz_1e21_V_per_m2": 3.49, "asymmetry": 0.15, "isotope": "2H", "quadrupole_coupling_size_MHz": 0.241, "highest_NQR_line_MHz": 0.19}, "H3": {"Vzz_1e21_V_per_m2": 3.22, "asymmetry": 0.17, "isotope": "2H", "quadrupole_coupling_size_MHz": 0.222, "highest_NQR_line_MHz": 0.176}, "H4": {"Vzz_1e21_V_per_m2": 3.19, "asymmetry": 0.18, "isotope": "2H", "quadrupole_coupling_size_MHz": 0.221, "highest_NQR_line_MHz": 0.175}, "H5": {"Vzz_1e21_V_per_m2": 3.43, "asymmetry": 0.17, "isotope": "2H", "quadrupole_coupling_size_MHz": 0.237, "highest_NQR_line_MHz": 0.188}, "H6": {"Vzz_1e21_V_per_m2": 3.57, "asymmetry": 0.16, "isotope": "2H", "quadrupole_coupling_size_MHz": 0.247, "highest_NQR_line_MHz": 0.195}, "S1": {"Vzz_1e21_V_per_m2": 17.8, "asymmetry": 0.23, "isotope": "33S", "quadrupole_coupling_size_MHz": 29.9, "highest_NQR_line_MHz": 15.1}, "S2": {"Vzz_1e21_V_per_m2": 17.8, "asymmetry": 0.09, "isotope": "33S", "quadrupole_coupling_size_MHz": 29.9, "highest_NQR_line_MHz": 15.0}, "S3": {"Vzz_1e21_V_per_m2": 17.2, "asymmetry": 0.58, "isotope": "33S", "quadrupole_coupling_size_MHz": 28.9, "highest_NQR_line_MHz": 15.2}, "S4": {"Vzz_1e21_V_per_m2": 18.0, "asymmetry": 0.41, "isotope": "33S", "quadrupole_coupling_size_MHz": 30.3, "highest_NQR_line_MHz": 15.5}, "S5": {"Vzz_1e21_V_per_m2": 17.6, "asymmetry": 0.2, "isotope": "33S", "quadrupole_coupling_size_MHz": 29.6, "highest_NQR_line_MHz": 14.9}, "S6": {"Vzz_1e21_V_per_m2": 17.4, "asymmetry": 0.32, "isotope": "33S", "quadrupole_coupling_size_MHz": 29.2, "highest_NQR_line_MHz": 14.9}}}, "structure": {"cell": {"a": 5.82, "b": 8.232, "c": 12.393, "alpha": 104.29, "beta": 94.86, "gamma": 90.05}, "sites": [["Bi", "2i", 0.0383, 0.1429, 0.189], ["C", "2i", 0.1282, 0.472, 0.3842], ["C", "2i", 0.1495, 0.3289, 0.992], ["C", "2i", 0.357, 0.0821, 0.7384], ["N", "2i", 0.1794, 0.6272, 0.4434], ["N", "2i", 0.2003, 0.3902, 0.9081], ["N", "2i", 0.5146, 0.1874, 0.7202], ["H", "2i", 0.0654, 0.7204, 0.443], ["H", "2i", 0.0933, 0.3729, 0.8373], ["H", "2i", 0.3161, 0.6473, 0.5024], ["H", "2i", 0.3421, 0.4657, 0.9143], ["H", "2i", 0.3418, 0.7817, 0.2261], ["H", "2i", 0.478, 0.2549, 0.6632], ["S", "2i", 0.1002, 0.0481, 0.6574], ["S", "2i", 0.1031, 0.7895, 0.0238], ["S", "2i", 0.1298, 0.5648, 0.699], ["S", "2i", 0.3099, 0.3121, 0.3907], ["S", "2i", 0.3251, 0.3714, 0.113], ["S", "2i", 0.4185, 0.9805, 0.8423]], "relaxed_in": "r²SCAN+rVV10", "starting_structure": "a calculated one from the Materials Project"}, "ground_state": {"method": "r²SCAN+rVV10", "program": "dft", "energy_above_hull_meV_per_atom": 88, "magnetic_order": "none"}, "notes_on_the_results": {"notes": ["By Löwdin's projections, Bi's p orbital along the axis of Vzz holds 0.70 electrons, and the two across it 0.71 each on average. These counts move charge from anions to cations, so they compare only between sites with like neighbours, and to about 0.03 electron. In our tests an imbalance of under 0.2 electron followed the gradient poorly.", "Where the asymmetry is near 1, Vzz's sign and axis say little."]}, "run_times": {"this_property": ["r²SCAN+rVV10 single point with electric field gradients (38 atoms, 80 k-points, 800 eV cutoff): 59 s on 16 vCPUs (AMD EPYC).", "r²SCAN+rVV10 single point (38 atoms, 80 k-points): 47 s on 16 vCPUs (AMD EPYC).", "Together these used 28 vCPU-minutes."]}}